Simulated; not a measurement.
{"formula": "La2AgGa3Al4", "space_group": "P-4m2", "property": "orbital make-up of the electronic states", "method": {"name": "r²SCAN, with Löwdin's projections of the states", "program": "our DFT code", "known_error": "In our tests on 61 crystals, our DFT code and VASP agreed within 0.05 eV on a centre and 1 point on a share nine times in ten, but another choice of orbitals often changes a share by 10 to 60% of itself, and typically moves a centre by 0.1 eV, or by 0.3 for an early metal's d and 0.7 for a metal's p."}, "notes": ["Our DFT code projects the states on free atoms' orbitals, made orthogonal by Löwdin's method, and our own script averages over energy, so counts and shares are approximate.", "A shell's centre is the mean energy of the middle 80% of its filled states, over all its element's atoms, and its marks are the means around their 10% and 90% points. Its count includes its share of the bonds, so a formally empty shell has one too.", "Energies are from the Fermi level, and states are counted down to −12 eV, or −17 for La 5d, Ga 4s, Ga 4p and Al 3p. A shell may have gaps between its marks, so its centre is a mean and needn't be a level. Weight in a distant band can pull a mark far out, and the centre too.", "Densities of states are of both spins, and are converged to about 5%, except beside narrow peaks and in dips. Those at the Fermi level are averaged over about 0.1 eV, so beside a steep edge they take in its tail.", "The rest of the states lies in shells that aren't named, such as most elements' outer s, or in no orbital, as between the atoms. Most metals' empty p shells aren't projected on, so their neighbours' counts and shares take in part of that weight.", "The d shell of La is wide enough to take in part of the neighbours' states, so its weight in the filled states and at the Fermi level can be too high.", "The f shell of La is empty in the free atom, so its count is mixed in from other states, and its weight in the filled states and at the Fermi level depends much on the projection."], "structure": {"cell": {"a": 4.365, "c": 10.775}, "sites": [["La", "2g", 0, 0.5, 0.2501], ["Ag", "1a", 0, 0, 0], ["Ga", "1b", 0.5, 0.5, 0], ["Ga", "2g", 0, 0.5, 0.6355], ["Al", "1c", 0.5, 0.5, 0.5], ["Al", "1d", 0, 0, 0.5], ["Al", "2g", 0, 0.5, 0.8695]], "relaxed_in": "r²SCAN", "starting_structure": "a calculated one from the Alexandria database"}, "values": {"filled_shells": {"La 5d": {"electrons_per_atom": 2.2, "centre_eV": -2.46, "lower_mark_eV": -6.9, "upper_mark_eV": -0.5}, "La 4f": {"electrons_per_atom": 0.2, "centre_eV": -1.65, "lower_mark_eV": -5.0, "upper_mark_eV": -0.2}, "Ag 4d": {"electrons_per_atom": 9.7, "centre_eV": -5.78, "lower_mark_eV": -6.6, "upper_mark_eV": -4.6}, "Ga 4s": {"electrons_per_atom": 1.0, "centre_eV": -7.29, "lower_mark_eV": -9.4, "upper_mark_eV": -3.3}, "Ga 4p": {"electrons_per_atom": 2.3, "centre_eV": -3.34, "lower_mark_eV": -6.8, "upper_mark_eV": -1.1}, "Al 3p": {"electrons_per_atom": 2.0, "centre_eV": -3.57, "lower_mark_eV": -8.3, "upper_mark_eV": -0.9}}, "states_at_the_fermi_level_per_eV_per_atom": 0.23, "mean_states_per_eV_per_atom_in_ranges_from_the_fermi_level": {"−1.5 to 0 eV": 0.35, "−0.3 to 0 eV": 0.27, "0 to 0.3 eV": 0.2, "0 to 1.5 eV": 0.56}, "shares_at_the_fermi_level_percent": {"La 5d": 31, "Ga 4p": 23, "Al 3p": 21, "La 4f": 7, "Ga 4s": 4, "Ag 4d": 1, "the rest": 13}, "states_at_the_fermi_level_per_eV_per_atom_of_its_element": {"La 5d": 0.36, "La 4f": 0.082, "Ag 4d": 0.027, "Ga 4s": 0.031, "Ga 4p": 0.17, "Al 3p": 0.12}}, "ground_state": {"method": "r²SCAN", "program": "our DFT code", "energy_above_hull_meV_per_atom": 13, "magnetic_order": "none"}, "notes_on_the_results": {"notes": ["Within 1.5 eV of the Fermi level the density of states, per eV and atom and averaged over about 0.1 eV, is highest (1.02) at the upper end of that range. Within 1.5 eV of the Fermi level it is lowest (0.17) at +0.10 eV."]}, "run_times": {"this_property": ["Our DFT code, r²SCAN single point with density of states (10 atoms, 256 k-points, 1,350-point k-mesh for the density of states): 29 s on 16 vCPUs (AMD EPYC)."]}}